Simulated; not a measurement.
{"formula": "Y3SbO7", "space_group": "Cmcm", "property": "surface energy and band edges", "of": {"face": "(1 1 0)", "terminations": ["half a plane of O, with 2 O at 0.28 Å and Y at 0.90 Å beneath it as cut", "half a plane of O, with 3 O at 1.52 Å beneath it as cut"]}, "method": {"name": "r²SCAN on a slab, with HSE06 for the band edges that are marked so", "program": "dft", "known_error": "In our tests on ten faces, ionisation energies were on average 0.4 eV off in HSE06 and 0.8 in r²SCAN, and up to 1.1 and 1.7 too low (MgO), and seven faces' affinities 0.3 and 0.4 eV off on average, and up to 0.9 and 1.2; the surface energy is untested."}, "notes": ["The band edges are the crystal's own, and leave out the face's states in the gap, which either side may hold.", "The cut leaves half of one plane on each side, and a face that ends in a whole plane can have very different values.", "The cut breaks 16.7 Y–O (2.20 to 2.62 Å) and 2.1 Sb–O (1.97 Å) bonds per nm², for the two new faces together.", "The slab's two sides differ, so its energy and stress are their means, and any pair of numbers is in the order of the terminations.", "The slab is bare and stoichiometric. A learned potential (PET-OMat) chose its cut and starting positions, from which r²SCAN relaxed it, with its middle held. A reconstruction may have been missed.", "The values leave out spin–orbit coupling.", "The remaining notes are on the crystal's structure and ground state.", "The gap in r²SCAN is typically 20 to 30% too narrow, by our tests."], "caution": "Some of these results are doubtful; see the notes after them.", "structure": {"cell": {"a": 7.422, "b": 10.495, "c": 7.462}, "sites": [["Y", "4a", 0, 0, 0], ["Y", "8g", 0.2343, 0.2656, 0.25], ["Sb", "4b", 0, 0.5, 0], ["O", "4c", 0, 0.1376, 0.25], ["O", "4c", 0, 0.4322, 0.25], ["O", "4c", 0, 0.8703, 0.25], ["O", "16h", 0.1959, 0.3755, 0.5299]], "relaxed_in": "r²SCAN", "starting_structure": "a calculated one from the Materials Project", "slab": {"atoms": 66, "thickness_A": 18.2, "surface_cell": {"a": 6.43, "b": 7.46, "gamma": 90.0}}}, "values": {"mean_surface_energy_J_per_m2": 1.32, "ionisation_energy_eV": [6.23, 7.07], "electron_affinity_eV": [2.39, 3.23], "ionisation_energy_hse06_eV": [6.96, 7.78], "electron_affinity_hse06_eV": [2.11, 2.92], "filled_surface_states_above_valence_top_eV": 0.62, "empty_surface_states_below_conduction_bottom_eV": 0.57, "mean_tensile_surface_stress_averaged_over_directions_N_per_m": 1.9, "outer_atoms_move_out_from_slab_middle_A": [{"O": -0.17}, {"O": -0.61}]}, "ground_state": {"method": "r²SCAN", "program": "dft", "energy_above_hull_meV_per_atom": 0, "magnetic_order": "none"}, "notes_on_the_results": {"notes": ["Relaxing moves O atoms by up to 1.3 Å, so the values are of a face that has rearranged, and may no longer end as it was cut.", "The remaining notes are on the crystal's structure and ground state.", "Learned potentials relaxed some other structures of this formula and put them higher, and DFT didn't calculate them, so one may still be lower."]}, "run_times": {"this_property": ["The learned potential PET-OMat, first guess at the structure, which DFT may not use (22 atoms): 13 s on 4 vCPUs (AMD EPYC).", "The learned potential PET-OMat, screening and relaxations of candidate slabs, 4 runs: from 2.6 min (at most 200 atoms, 1 face) to 9.0 min (at most 128 atoms, 13 faces) on 16 vCPUs, summing to 19 min.", "r²SCAN relaxation in a fixed cell, 6 runs (cell with vacuum): from 25 s (44 atoms, 9 k-points, 5 steps) to 2.1 min (132 atoms, 6 k-points, 7 steps) on 16 vCPUs (AMD EPYC), summing to 6.9 min.", "r²SCAN single point, 11 runs: from 10 s (44 atoms, 32 k-points) to 99 s (132 atoms, 8 k-points, cell with vacuum) on 16 vCPUs (AMD EPYC), summing to 7.2 min.", "r²SCAN single point, 3 runs: from 10 s (22 atoms, 48 k-points) to 25 s (44 atoms, 4 k-points, cell with vacuum) on 4 vCPUs (AMD EPYC), summing to 48 s.", "r²SCAN single point with band energies, 3 runs (cell with vacuum): from 66 s (66 atoms, 12 k-points, bands at 20 k-points) to 3.1 min (132 atoms, 8 k-points, bands at 17 k-points) on 16 vCPUs (AMD EPYC), summing to 6.4 min.", "r²SCAN single point with band energies, 2 runs (22 atoms, bands at 1 k-point): 8 s (3×3×3 k-mesh) and 9 s (36 k-points) on 4 vCPUs (AMD EPYC).", "HSE06 single point with band energies (22 atoms, 3×3×3 k-mesh, bands at 1 k-point): 17 s on 16 vCPUs (AMD EPYC).", "HSE06 single point, 3 runs (cell with vacuum): from 44 s (44 atoms, 4 k-points) to 89 s (88 atoms, 2 k-points) on 16 vCPUs (AMD EPYC), summing to 3.5 min.", "Together these used 12 vCPU-hours.", "These runs were for 3 cuts of its faces together."]}}